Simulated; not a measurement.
{"formula": "SnIrS4", "space_group": "C2/m", "property": "Mössbauer parameters", "of": {"nucleus": "119Sn"}, "method": {"name": "r²SCAN+rVV10", "program": "dft", "known_error": "In our tests its isomer shifts missed 27 measured ones by 0.12 mm/s on average, and its splittings were typically a quarter off, and too large for tin(II)."}, "notes": ["The parameters are for atoms at rest. Velocities are for the γ ray of 23.87 keV. The splitting has the sign of eQVzz, for the excited level's tabulated quadrupole moment Q of −132 mb (Stone, IAEA, INDC(NDS)-0833, 2021).", "The hyperfine field rests on the calculated magnetic order, leaves out its orbital and dipolar parts, and isn't given as a value. At Sb in Pd₂MnSb it was 15% too large (Phys. Rev. C 13, OSTI 7362589).", "The isomer shift is against CaSnO₃ or SnO₂, from the density at the nucleus by a straight line that is fitted to the measured shifts of 27 sites. How well it ranks similar crystals hasn't been tested.", "Spin–orbit coupling is left out, which can move the gradients at and beside Sn and Ir. In our tests it moved some heavy elements' by next to nothing, and Bi's in Bi₂Se₃ by over half."], "caution": "Some of these results are doubtful; see the notes after them.", "values": {"sites": {"Sn": {"isomer_shift_mm_per_s": 1.57, "quadrupole_splitting_mm_per_s": 0.61, "Vzz_1e21_V_per_m2": -6.73, "asymmetry": 0.78, "Vzz_axis": "along c", "contact_hyperfine_field_T": null}}}, "structure": {"cell": {"a": 11.03, "b": 3.579, "c": 6.31, "beta": 101.22}, "sites": [["Sn", "2a", 0, 0, 0], ["Ir", "2d", 0, 0.5, 0.5], ["S", "4i", 0.1174, 0, 0.3923], ["S", "4i", 0.3732, 0, 0.1543]], "relaxed_in": "r²SCAN+rVV10", "starting_structure": "a calculated one from the Alexandria database"}, "ground_state": {"method": "r²SCAN+rVV10", "program": "dft", "energy_above_hull_meV_per_atom": 92, "magnetic_order": "ferromagnetic", "kind_of_order_is_decided_in_this_method": false}, "notes_on_the_results": {"notes": ["The run for the nuclei lost most of the crystal's weak moments, so its values aren't those of the magnetic state.", "At Sn the calculation gives a contact hyperfine field of −1.0 T, counted as positive along the crystal's net spin moment.", "By Löwdin's projections, Sn's valence shell holds 1.28 s and 1.96 p electrons, of which the p orbital along the axis of Vzz holds 0.68 electrons, and the two across it 0.64 each on average. These counts move charge from anions to cations, so they compare only between sites with like neighbours, and to about 0.03 electron. In our tests an imbalance of under 0.2 electron followed the gradient poorly. In a few test crystals an s electron was worth about +3.6 mm/s of shift, and a p electron −0.4.", "The remaining notes are on the crystal's structure and ground state.", "DFT often gives a metal weak moments that the real one lacks, so this one's may not be real.", "The moments vanish in a run with spin–orbit coupling, so the magnetic order that is given may exist only without it."]}, "run_times": {"this_property": ["r²SCAN+rVV10 single point with electric field gradients, 2 runs (6 atoms, spin-polarised): 76 s (1,600 k-points) and 3.0 min (3,456 k-points) on 16 vCPUs (Intel Xeon).", "r²SCAN+rVV10 single point (6 atoms, 784 k-points, spin-polarised): 39 s on 16 vCPUs (Intel Xeon).", "Together these used 79 vCPU-minutes."]}}